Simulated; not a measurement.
{"formula": "Cr2As", "space_group": "P-62m", "property": "magnetic moments under pressure", "method": {"name": "r²SCAN, from cells of slightly less and more volume with the shape and atoms relaxed, at 0 K", "program": "dft", "known_error": "In our tests of r²SCAN on three strongly magnetic metals, the net moment's fall with pressure was within 12% of the measured one in two of them, but three times too small in YFe₂, and in 29 crystals whose d ln m/d ln V was 1 or more, another meta-GGA found no magnetic order in half, and typically differed by a factor of two in the rest."}, "notes": ["r²SCAN can give V, Cr or Mn moments that are too large, or that the real metal lacks, and may then make it far too soft. In one test, on ten metals in which a third or more of the atoms were of those elements and had at least 1 μB, three bulk moduli were 24 to 43% below the measured ones, and the rest within 18%.", "The remaining notes are on the crystal's structure and ground state.", "A real form can lie above another if it is made at high pressure or temperature. DFT can also misrank two forms, as r²SCAN puts rutile above anatase, and hcp Co above bcc.", "r²SCAN puts the magnetic metals Cr, Fe and Co too low in energy beside many of their compounds, so one that has been made can seem unstable, most of all where that element is among its competing phases.", "r²SCAN can give a metal moments that are too large, or that the real one lacks, and can choose the wrong order.", "r²SCAN's large moments on Cr made several metals' volumes over 5% too large in our tests."], "caution": "The crystal's structure or ground state is in some doubt; see the notes after the results.", "values": {"log_moment_slope_with_log_volume": 1.0, "hydrostatic_bulk_modulus_GPa": 87.1}, "structure": {"cell": {"a": 6.504, "c": 3.744}, "sites": [["Cr", "3f", 0.4007, 0, 0], ["Cr", "3g", 0.7495, 0, 0.5], ["As", "1a", 0, 0, 0], ["As", "2d", "1/3", "2/3", 0.5]], "relaxed_in": "r²SCAN", "starting_structure": "a calculated one from the Materials Project"}, "ground_state": {"method": "r²SCAN", "program": "dft", "energy_above_hull_meV_per_atom": 89, "magnetic_order": "ferrimagnetic"}, "notes_on_the_results": {"notes": ["With 2% less and more volume (steps of 0.02 in ln V), and the shape and atoms relaxed, in the same magnetic order, the pressure changes by +1.84 and −1.64 GPa, which is a bulk modulus of 87.1 GPa. Each 1% of volume changes a by 0.28% and c by 0.45%.", "The integral of the spin density's size, which is 2.31 μB per atom, changes by −2.00% when squeezed and by +2.01% when stretched, so d ln m/d ln V is 1.00. The net moment changes by +0.027 and −0.035 μB per formula unit.", "The remaining notes are on the crystal's structure and ground state.", "Another structure of this formula, a measured one (COD 9008330) in space group P4/nmm, lies 16 meV per atom below the crystal."]}, "run_times": {"this_property": ["r²SCAN relaxation in a fixed cell, 5 runs (9 atoms, 832 k-points, spin-polarised): from 18 s (1 step) to 33 s (3 steps) on 16 vCPUs (AMD EPYC), summing to 2.3 min."]}}